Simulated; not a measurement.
{"formula": "Sr4O(SeO3)Se2", "space_group": "Pm", "property": "point defect", "of": {"defect": "O vacancy", "site": ["O", "1a", 0.8819, 0, 0.5886]}, "method": {"name": "DD-RSH-CAM supercell at one k-point, with the atoms held where r²SCAN left them after a search in PBEsol, and corrected for its size", "program": "VASP 6.6.1, with our DFT code for the band gap and the permittivities, our DFT code for the search for higher spins, and pydefect 0.10.1 for the correction", "known_error": "Seven anion vacancies' levels were 0.2 eV from measured ones on average."}, "notes": ["Only the nearest neighbours are listed, so longer bonds may be left out.", "The remaining notes are on the crystal's structure and ground state.", "The gap in r²SCAN is typically 20 to 30% too narrow, by our tests."], "caution": "Some of these results are doubtful; see the notes after them.", "structure": {"cell": {"a": 4.202, "b": 9.215, "c": 6.625, "beta": 108.35}, "sites": [["Sr", "1a", 0, 0, 0], ["Sr", "1b", 0.0506, 0.5, 0.0975], ["Sr", "2c", 0.7482, 0.2758, 0.4988], ["O", "1a", 0.8819, 0, 0.5886], ["O", "1b", 0.6701, 0.5, 0.332], ["O", "2c", 0.1809, 0.1422, 0.3557], ["Se", "1a", 0.2561, 0, 0.5379], ["Se", "2c", 0.4516, 0.2586, 0.8931]], "relaxed_in": "r²SCAN", "starting_structure": "a calculated one from the Alexandria database"}, "values": {"host_band_gap_eV": 4.19, "stable_charges": [2, 1, 0, -4], "further_charges_may_be_stable": true, "transition_levels": [{"charges": "+2/+1", "above_valence_band_eV": 0.22, "below_conduction_band_eV": 3.97}, {"charges": "+1/0", "above_valence_band_eV": 0.86, "below_conduction_band_eV": 3.34}, {"charges": "0/-4", "above_valence_band_eV": null, "below_conduction_band_eV": null}]}, "ground_state": {"method": "r²SCAN", "program": "our DFT code", "energy_above_hull_meV_per_atom": 116, "magnetic_order": "none"}, "notes_on_the_results": {"notes": ["Charges from +2 to −4 were calculated, in a supercell of 55 atoms whose images lie 11.3 Å apart. There, at one mean-value k-point, away from Γ, VASP relaxed 15 defect structures with PBEsol, and then, with r²SCAN, the best at each charge that the defect held. A relaxation stops, often at its first step in the second functional, once it is predicted to gain under 4 meV more in the first or 8 meV in the second, and that gain is counted. One that runs out of steps may have up to 50 meV left. The size correction (after Kumagai and Oba) uses a static permittivity of 11.5 to 14.8 by axis. Of three sites it is on the one that is lowest at a charge of 0, by 0.45 and 2.78 eV in PBEsol. Its other charges were started only there, and on another site its levels may differ.", "VASP then ran DD-RSH-CAM on seven of the defect's structures and on the perfect cell, with the atoms held. Those are the states that were stable in r²SCAN or might become so, and the hybrid hasn't tested any other charge. The valence-band top is the perfect cell's highest level, moved by r²SCAN's step from its k-point to the true top, and the gap of 4.2 eV is DD-RSH-CAM's by our DFT code. DD-RSH-CAM's share of exact exchange falls from 100% at short range to 24% at long range, which is the inverse of the crystal's electronic permittivity, and is half way between at 0.4 Å.", "As the Fermi level rises through the gap, the defect's charge goes from +2 to +1, then 0, then −4. (+2/+1) lies 0.22 eV above the valence-band top and 3.97 eV below the conduction-band bottom. (+1/0) lies 0.86 eV above the valence-band top and 3.34 eV below the conduction-band bottom.", "At a charge of 0, its nearest Se (at first 1.71 Å away) moves about 0.25 Å inwards. At a charge of +1, with one unpaired electron and 40% of the atoms' spin on one Se, its nearest Se (at first 1.71 Å away) moves about 0.3 Å inwards. At a charge of +2, its nearest Se (at first 1.71 Å away) moves about 0.4 Å inwards. At a charge of −4, one O atom nearby moves 1.1 Å away from the site, and then has 4 Sr at 2.31 to 2.38 Å, while 2 other O atoms move 0.6 to 0.7 Å.", "Where a closed shell's last filled and first empty orbitals lay close in energy and were at least partly localised, our DFT code relaxed it in r²SCAN both without spin and as a triplet. For the charge of +2, where they lay 0.34 eV apart, the triplet puts a hole into the valence band, and so isn't counted as a state of the defect; its total energy is 0.16 eV higher than the closed shell's. Our DFT code then ran DD-RSH-CAM on both spins, each held at its own structure in r²SCAN. In DD-RSH-CAM the triplet at +2 puts a carrier into a band. At the closed shell's structure instead, the triplet lies 0.36 eV higher than the closed shell. No state with opposed spins and no net moment was sought.", "At a charge of −4, DD-RSH-CAM leaves a force of 2.8 eV/Å, net of any in the perfect cell, on an atom, so that state might gain up to some tenths of an eV by relaxing.", "That near the valence-band top, and at so high a charge, (+2/+1) may not lie in the gap at all, given the error of the correction for the cell's size.", "In the study in r²SCAN, the last hole at a charge of +2 and +1 is bound hardly more deeply, if at all, than one that traps itself in the perfect crystal, which gains 0.35 eV with its self-interaction avoided. So it may belong or pass to the host, and those charges may not be stable. In our tests on nine oxides of Zn, Cd or main-group metals, DD-RSH-CAM's gap was always wider than the measured one, by 0.7 eV on average. So this gap may be too wide, and levels may lie nearer one edge or both than is given.", "At one or more charges, the potentials at the distant atoms, on which the correction for the supercell's size is aligned, disagree among themselves. So that correction is unusually uncertain there, and the values that it's likeliest to spoil aren't given."]}, "run_times": {"this_property": ["Our DFT code, r²SCAN DFPT permittivity and Born charges with their ground state (11 atoms, 60 k-points, further k-points of its own for the field's response): 30 s on 16 vCPUs (Intel Xeon).", "Our DFT code, RPA@r²SCAN dielectric matrix at one q-point with its ground state (11 atoms, 3 k-points, 1,016 empty bands, 150 eV screening cutoff): 39 s on 16 vCPUs (Intel Xeon).", "Our DFT code, DD-RSH-CAM single point (11 atoms, 40 k-points): 64 s on 16 vCPUs (Intel Xeon).", "Our DFT code, DD-RSH-CAM's screened stand-in single point with band energies (11 atoms, 40 k-points, bands at 4 k-points): 2.7 min on 16 vCPUs (Intel Xeon).", "Our DFT code, r²SCAN single point (11 atoms, 40 k-points): 14 s on 4 vCPUs (AMD EPYC).", "Our DFT code, HSE06 single point with band energies (11 atoms, 40 k-points, bands at 4 k-points): 97 s on 16 vCPUs (AMD EPYC).", "Our DFT code, r²SCAN single point with band energies (11 atoms, 90 k-points, bands at 4 k-points): 19 s on 4 vCPUs (AMD EPYC).", "Our DFT code, r²SCAN DFPT Γ-point phonons, permittivity and Born charges with their ground state (11 atoms, 60 k-points, further k-points of its own for the field's response): 40 s on 16 vCPUs (AMD EPYC).", "pydefect, finite-size charge corrections, 27 runs: 2 to 3 s each on 4 vCPUs, summing to 58 s.", "Our DFT code, r²SCAN relaxation of a supercell's atoms, to compare its spins, 2 runs (54 atoms, 1 k-point): 78 s (3 steps) and 14 min (spin-polarised, 6 steps) on 4 vCPUs (Intel Xeon).", "Our DFT code, DD-RSH-CAM single point of a supercell, to compare its spins, 3 runs (54 atoms, 1 k-point): from 12 min (spin-polarised) to 22 min on 4 vCPUs (Intel Xeon), summing to 51 min.", "Its runs, timed or not, include those on the perfect crystal, and the semilocal search for the defect's structures."]}}